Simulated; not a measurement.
{"formula": "CoNiPt2", "space_group": "P4/mmm", "property": "magnetic moments under pressure", "method": {"name": "r²SCAN, from cells of slightly less and more volume with the shape and atoms relaxed, at 0 K", "program": "dft", "known_error": "In our tests of r²SCAN on three strongly magnetic metals, the net moment's fall with pressure was within 12% of the measured one in two of them, but three times too small in YFe₂, and in 29 crystals whose d ln m/d ln V was 1 or more, another meta-GGA found no magnetic order in half, and typically differed by a factor of two in the rest."}, "notes": ["The values leave out spin–orbit coupling.", "The remaining notes are on the crystal's structure and ground state.", "r²SCAN puts the magnetic metals Cr, Fe and Co too low in energy beside many of their compounds, so one that has been made can seem unstable, most of all where that element is among its competing phases.", "r²SCAN can give a metal moments that are too large, or that the real one lacks, and can choose the wrong order."], "values": {"log_moment_slope_with_log_volume": 0.64, "hydrostatic_bulk_modulus_GPa": 229}, "structure": {"cell": {"a": 2.69, "c": 7.308}, "sites": [["Co", "1a", 0, 0, 0], ["Ni", "1b", 0, 0, 0.5], ["Pt", "2h", 0.5, 0.5, 0.2502]], "relaxed_in": "r²SCAN", "starting_structure": "a calculated one from the Materials Project"}, "ground_state": {"method": "r²SCAN", "program": "dft", "energy_above_hull_meV_per_atom": 7, "magnetic_order": "ferromagnetic"}, "notes_on_the_results": {"notes": ["With 2% less and more volume (steps of 0.02 in ln V), and the shape and atoms relaxed, in the same magnetic order, the pressure changes by +4.81 and −4.33 GPa, which is a bulk modulus of 229 GPa. Each 1% of volume changes a by 0.29% and c by 0.41%.", "The integral of the spin density's size, which is 1.06 μB per atom, changes by −1.31% when squeezed and by +1.23% when stretched, so d ln m/d ln V is 0.64. The net moment changes by −0.046 and +0.043 μB per formula unit."]}, "run_times": {"this_property": ["r²SCAN relaxation in a fixed cell, 5 runs (4 atoms, 3,888 k-points, spin-polarised): from 16 s (1 step) to 21 s (2 steps) on 16 vCPUs (AMD EPYC), summing to 90 s."]}}